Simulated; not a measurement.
{"formula": "K3Bi2PuSe6", "space_group": "C2/m", "property": "electric field gradients and quadrupole couplings", "method": {"name": "r²SCAN+rVV10", "program": "dft", "known_error": "In our tests on 74 crystals, none a known magnet or with a U, 83 quadrupole couplings lay typically 10% from the measured ones, but small ones can be far off, and in four salts with nearly degenerate d orbitals Fe's Mössbauer splittings were mostly 1.6 to 3 times too large."}, "notes": ["The gradients are for atoms at rest. Vzz is the tensor's principal value of largest size. A coupling is the size of eQVzz/h, for the isotope's tabulated quadrupole moment Q (Stone, IAEA, INDC(NDS)-0833, 2021, and for Bi arXiv:2503.19488). A site's number counts its element's sites in the structure's order. The gradients are calculated with harder PAW data than usual, which can change the gradients at elements other than Bi by about a tenth.", "Spin–orbit coupling is left out, which can move the gradients at and beside Bi and Pu. In our tests it moved some heavy elements' by next to nothing, and Bi's in Bi₂Se₃ by over half.", "The gradients are those of the magnetic state, whose order, uneven filling of the orbitals or slight distortion can give a site a gradient or an asymmetry that the structure's symmetry forbids. Where it makes a site's atoms differ, the largest is given. An NQR line leaves out the hyperfine field of that order, which would split it.", "The remaining notes are on the crystal's structure and ground state.", "A partly filled 5f shell has several states in r²SCAN, and a calculation can end in one that is up to 0.1 eV per atom above the lowest, with another gap and another ranking of the magnetic orders.", "r²SCAN puts the filled 5f levels of plutonium too high and the empty ones too low, so the real gap may be much wider than r²SCAN's.", "The ground state's two gaps alone don't show whether spin–orbit coupling has inverted the bands.", "With spin–orbit coupling a gap in r²SCAN+rVV10 is usually too narrow, unless the bands are inverted, so it needn't be nearer the real one than the gap without.", "r²SCAN+rVV10 can choose the wrong magnetic order, or give one to a crystal that really has none."], "caution": "Some of these results are doubtful; see the notes after them.", "structure": {"cell": {"a": 7.415, "b": 12.823, "c": 7.973, "beta": 108.12}, "sites": [["K", "2a", 0, 0, 0], ["K", "4g", 0, 0.3314, 0], ["Bi", "4h", 0, 0.1665, 0.5], ["Pu", "2d", 0, 0.5, 0.5], ["Se", "4i", 0.239, 0, 0.7158], ["Se", "8j", 0.2371, 0.3342, 0.7131]], "relaxed_in": "r²SCAN+rVV10", "starting_structure": "a calculated one from the Alexandria database"}, "values": {"sites": {"K1": {"Vzz_1e21_V_per_m2": -1.18, "asymmetry": 0.21, "isotope": "39K", "quadrupole_coupling_size_MHz": 1.72, "highest_NQR_line_MHz": 0.864}, "K2": {"Vzz_1e21_V_per_m2": -1.17, "asymmetry": 0.18, "isotope": "39K", "quadrupole_coupling_size_MHz": 1.7, "highest_NQR_line_MHz": 0.855}, "Bi": {"Vzz_1e21_V_per_m2": -3.58, "asymmetry": 0.04, "Vzz_axis": "at 55° to its shortest bond (to Se)", "isotope": "209Bi", "quadrupole_coupling_size_MHz": 36.5, "highest_NQR_line_MHz": 6.09}, "Pu": {"Vzz_1e21_V_per_m2": null}, "Se1": {"Vzz_1e21_V_per_m2": -12.4, "asymmetry": 0.08}, "Se2": {"Vzz_1e21_V_per_m2": -14.7, "asymmetry": 0.09}}}, "ground_state": {"method": "r²SCAN+rVV10", "program": "dft", "energy_above_hull_meV_per_atom": 0, "magnetic_order": "ferromagnetic", "kind_of_order_is_decided_in_this_method": false}, "notes_on_the_results": {"notes": ["In 10²¹ V/m², Vzz comes out as +1.97 (asymmetry 0.87) at Pu. That isn't given as a value, since the f shell may be partly filled, and this calculation can't be relied on for which of its orbitals are filled.", "By Löwdin's projections, Bi's p orbital along the axis of Vzz holds 0.76 electrons, and the two across it 0.73 each on average. These counts move charge from anions to cations, so they compare only between sites with like neighbours, and to about 0.03 electron. In our tests an imbalance of under 0.2 electron followed the gradient poorly.", "Where the asymmetry is near 1, Vzz's sign and axis say little.", "The remaining notes are on the crystal's structure and ground state.", "The ground state's moments on plutonium are the spins alone, without the orbital moments that spin–orbit coupling brings. The real moments on plutonium, and their order, may be quite different, or they may vanish.", "The magnetic order is undecided, since the states that were compared may fill their orbitals differently."]}, "run_times": {"this_property": ["r²SCAN+rVV10 single point with electric field gradients (12 atoms, 5×5×5 k-mesh, spin-polarised, 800 eV cutoff): 5.5 min on 16 vCPUs (Intel Xeon).", "r²SCAN+rVV10 single point (12 atoms, 5×5×5 k-mesh, spin-polarised): 4.5 min on 16 vCPUs (Intel Xeon).", "Together these used 2.7 vCPU-hours."]}}